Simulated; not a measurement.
{"formula": "HfFeAs", "space_group": "Pnma", "property": "altermagnetism and spin splitting", "method": {"name": "r²SCAN", "program": "The DFT code and BoltzTraP2 26.3.1", "known_error": "Its classing of a given order agreed with a second analysis for all 137 antiferromagnets in our tests, and r²SCAN overstated the largest splitting by 40% in the one metal that we set against photoemission (Yang et al., arXiv:2405.12575)."}, "notes": ["The remaining notes are on the crystal's structure and ground state.", "r²SCAN puts the magnetic metals Cr, Fe and Co too low in energy beside many of their compounds, so one that has been made can seem unstable, most of all where that element is among its competing phases.", "r²SCAN can give a metal moments that are too large, or that the real one lacks, and can choose the wrong order."], "structure": {"cell": {"a": 6.539, "b": 3.659, "c": 7.776}, "sites": [["Hf", "4c", 0.0383, 0.25, 0.17], ["Fe", "4c", 0.1308, 0.25, 0.5622], ["As", "4c", 0.2618, 0.25, 0.8695]], "relaxed_in": "r²SCAN", "starting_structure": "a calculated one from the Materials Project"}, "values": {"is_altermagnet": true, "largest_spin_moment_within_a_sphere_μB": 2.47, "wave_type": "d", "mean_splitting_in_the_top_1_eV_of_filled_states_eV": 0.084, "mean_splitting_in_the_bottom_1_eV_of_empty_states_eV": 0.051, "largest_splitting_in_those_filled_states_eV": 0.465, "largest_spin_polarisation_of_a_current_percent": null, "is_clearly_below_other_sorts_of_order": null, "best_other_order_less_best_altermagnet_meV_per_magnetic_atom": 17}, "ground_state": {"method": "r²SCAN", "program": "dft", "energy_above_hull_meV_per_atom": 103, "magnetic_order": "antiferromagnetic"}, "notes_on_the_results": {"notes": ["In the calculated order, spins are parallel out to 3.66 Å, and opposed in all of the Fe–Fe pairs at 4.38 Å and in all at 4.57 Å. The real crystal's pattern can be another.", "It is an altermagnet, of d-wave type. No translation or inversion takes one spin's atoms to the other's, but a twofold screw rotation does. So the two spins' bands are split, with a sign that changes across two surfaces through Γ. Of the orders that were searched, the best that isn't an altermagnet lies 17 meV per Fe higher. That compares the best order of each sort on the structure and k-points of the search's rougher runs, and so leaves out what each gains by relaxing. An order that alternates from cell to cell is no altermagnet. For each of the 7 distinct ways to double the cell, the one that is most like this order was also run, with no atom moved from this order's own relaxed structure. The lowest of those, which alternates across the (100) planes, lies 18 meV per Fe higher. The energy that is given for the best other order counts the lowest of the doubled cells too.", "The splittings leave out spin–orbit coupling, and are between each band and the same band of the other spin at its k-point. A mean splitting is over a mesh of 1,009 k-points that is skewed to keep off the planes where symmetry allows no splitting. The largest splitting found in the top 1 eV of the filled states is 0.46 eV, between −1.31 and −0.85 eV from the Fermi level, at a point near k = (0.14, 0.38, 0.33). Bands are paired in order of energy, which understates a splitting where they cross. By BoltzTraP2, at 300 K and with one relaxation time for both spins, a current is polarised by 3% at most, which is less than the k-mesh resolves. Here k is in the reciprocal axes of the conventional cell.", "The remaining notes are on the crystal's structure and ground state.", "Another structure of this formula, one built by analogy with a form of HfRuAs, in space group P-62m, lies 21 meV per atom below the crystal."]}, "run_times": {"this_property": ["r²SCAN single point with band energies (12 atoms, 480 k-points, bands at 504 k-points, spin-polarised): 71 s on 16 vCPUs (AMD EPYC).", "BoltzTraP2, band interpolation and Boltzmann transport for one spin (12 atoms, 7 bands, 301 irreducible k-points): 2 s on 16 vCPUs (Intel Xeon).", "r²SCAN single point, 8 runs (spin-polarised): from 21 s (12 atoms, 288 k-points) to 70 s (24 atoms, 144 k-points) on 16 vCPUs (AMD EPYC), summing to 5.6 min.", "Together these used 1.8 vCPU-hours."]}}